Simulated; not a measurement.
{"formula": "Zr6MoSb2", "space_group": "P-62m", "property": "Bader charges", "method": {"name": "r²SCAN, with Bader's analysis of the density", "program": "our DFT code", "known_error": "In our tests on over 100 crystals, our DFT code's and VASP's mean charges of an element differed by 0.01 e in the median, and by about 0.3 e at most, in perchlorates, where our DFT code's match a calculation with all the electrons."}, "notes": ["Sites are numbered by element in the order of the structure's list, and are given only where an element's atoms differ by 0.05 e or more.", "A Bader charge is not an oxidation state: in a salt it's usually smaller, and in an alloy it also counts how the atoms share the space.", "Our own script averages the atoms' charges, and gives any maximum of the density on a bond between two like atoms of a non-metal or metalloid to those atoms.", "Electrons between the atoms, as in an electride, count as an atom's unless the density has a maximum there.", "The values leave out spin–orbit coupling."], "values": {"mean_charges_e": {"Zr": 0.98, "Mo": -2.22, "Sb": -1.83}, "charges_of_unlike_sites_e": {"Zr1": 1.06, "Zr2": 0.9}, "mean_basin_volumes_Å3": {"Zr": 18.0, "Mo": 27.9, "Sb": 31.1}}, "structure": {"cell": {"a": 7.855, "c": 3.71}, "sites": [["Zr", "3f", 0.4054, 0, 0], ["Zr", "3g", 0.7527, 0, 0.5], ["Mo", "1a", 0, 0, 0], ["Sb", "2d", "1/3", "2/3", 0.5]], "relaxed_in": "r²SCAN", "starting_structure": "a calculated one from the Open Quantum Materials Database"}, "ground_state": {"method": "r²SCAN", "program": "our DFT code", "energy_above_hull_meV_per_atom": 34, "magnetic_order": "none"}, "run_times": {"this_property": ["Our DFT code, r²SCAN single point with Bader charges (9 atoms, 637 k-points): 45 s on 4 vCPUs (AMD EPYC)."]}}